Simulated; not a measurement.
{"formula": "Ni5Cu2Zn2", "space_group": "P-1", "property": "magnetic ground state among collinear orders", "method": {"name": "r²SCAN", "program": "dft", "known_error": "On metals of V to Ni other than oxides and halides in our tests, it told rightly whether a magnet has a net moment or is an antiferromagnet in 82 of 96, made strong magnets' net moments 14% too large on average, and gave moments to 13 of 22 that have no magnetic order. Its competing phases and elements may have used any of our builds. Put on one zero, their energies agreed within 0.13 meV per atom in nine of ten, but about one magnetic run in fifty ended in another state."}, "notes": ["The moments are spins alone, and a site's is that within a sphere whose radius is about 0.4 of its atom's shortest bond.", "A label such as Ni1 counts that element's sites, in the structure's order.", "Moments that are too large can reverse the polarisation's sign, as they do in iron.", "In our tests r²SCAN made most magnetic metals' net moments too large, a few by over half. A weak moment can be several times too large, and even a large one may not be real."], "caution": "Some of these results are doubtful; see the notes after them.", "values": {"magnetic_order": "ferromagnetic", "kind_of_order_is_decided_in_this_method": false, "net_moment_μB_per_formula_unit": 1.56, "magnetisation_T": 0.18, "site_moments_μB": {"Ni1": 0.19, "Ni2": 0.38, "Ni3": 0.4}, "spin_polarisation_at_fermi_level_percent": -52, "list_of_orders": [{"order": "parallel spins", "energy_meV_per_magnetic_atom": 0}, {"order": "spins opposed in none of the Ni3–Ni3 pairs at 2.46 Å, none of the Ni2–Ni2 pairs at 2.48 Å, none of the Ni2–Ni3 pairs at 2.51 Å and all at 2.54 Å", "energy_meV_per_magnetic_atom": 3.2}, {"order": "spins opposed in none of the Ni3–Ni3 pairs at 2.46 Å, all of the Ni2–Ni2 pairs at 2.48 Å, none of the Ni2–Ni3 pairs at 2.51 Å and none at 2.54 Å (0.2 μB on only 4/5 of the Ni)", "energy_meV_per_magnetic_atom": 3.9}, {"order": "spins opposed in all of the Ni3–Ni3 pairs at 2.46 Å, none of the Ni2–Ni2 pairs at 2.48 Å, all of the Ni2–Ni3 pairs at 2.51 Å and none at 2.54 Å (0.2 μB on Ni)", "energy_meV_per_magnetic_atom": 4.9}]}, "structure": {"cell": {"a": 4.346, "b": 4.352, "c": 6.606, "alpha": 109.26, "beta": 89.8, "gamma": 119.78}, "sites": [["Ni", "1a", 0, 0, 0], ["Ni", "2i", 0.1114, 0.5549, 0.3349], ["Ni", "2i", 0.214, 0.1029, 0.6643], ["Cu", "2i", 0.4453, 0.2243, 0.3367], ["Zn", "2i", 0.3319, 0.6638, 0.0005]], "relaxed_in": "r²SCAN", "starting_structure": "a calculated one from the Alexandria database"}, "ground_state": {"method": "r²SCAN", "program": "dft", "energy_above_hull_meV_per_atom": 65}, "notes_on_the_results": {"notes": ["By their coarse meshes of k-points, the list's energies can be several meV off.", "The polarisation is averaged over about 0.1 eV, and is negative since it favours the minority spin.", "Another structure of this formula, one from Alexandria in space group C2/m, lies 19 meV per atom below the crystal.", "The magnetic order is undecided, since the lowest states are too close to rank with confidence. One of them has opposed spins and no net moment, and the values are for another. DFT often gives a metal weak moments that the real one lacks, so this one's may not be real.", "This is the lowest state found from 37 collinear starts. The list's distances and energies, per magnetic atom, are from rougher runs with fewer k-points, on the structure relaxed from parallel spins. With the two compared states relaxed and with the full k-points, the best other state lies 2.8 meV per magnetic atom higher. The list leaves out further states, from +4.3 up. The atoms that count as magnetic here are 4/5 of the Ni."]}}